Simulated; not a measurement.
{"formula": "Pd2RhSe2", "space_group": "Ibam", "property": "electric field gradients and quadrupole couplings", "method": {"name": "r²SCAN", "program": "dft", "known_error": "In our tests on 74 crystals, 83 quadrupole couplings of various elements lay typically 10% from the measured ones, and within 25% four times in five, though small ones can be far off."}, "notes": ["The gradients are for atoms at rest. Vzz is the tensor's principal value of largest size."], "caution": "Some of these results are doubtful; see the notes after them.", "values": {"sites": {"Pd": {"Vzz_1e21_V_per_m2": null}, "Rh": {"Vzz_1e21_V_per_m2": 4.28, "asymmetry": 0.16, "Vzz_axis": "along b"}, "Se": {"Vzz_1e21_V_per_m2": -7.74, "asymmetry": 0.75}}}, "structure": {"cell": {"a": 6.136, "b": 10.426, "c": 5.332}, "sites": [["Pd", "8j", 0.1235, 0.3858, 0], ["Rh", "4a", 0, 0, 0.25], ["Se", "8j", 0.2259, 0.1449, 0]], "relaxed_in": "r²SCAN", "starting_structure": "a calculated one from the Alexandria database"}, "ground_state": {"method": "r²SCAN", "program": "dft", "energy_above_hull_meV_per_atom": 31, "magnetic_order": "none"}, "notes_on_the_results": {"notes": ["In 10²¹ V/m², Vzz comes out as −3.8 (asymmetry 0.03) at Pd. That isn't given as a value, since it's what is left of large parts that cancel, on which our codes have disagreed.", "By Löwdin's projections, Rh's d orbitals hold 8.31 electrons, and dxy + dx²−y² − (dxz + dyz)/2 − dz² is +0.04, with z along the axis of Vzz. These counts move charge from anions to cations, so they compare only between sites with like neighbours, and to about 0.03 electron. A positive imbalance makes Vzz more positive, but uneven p orbitals, which aren't counted, often outweigh it.", "At Se, a coarser mesh of k-points may change the gradient by up to a quarter, or by 0.04 × 10²¹ V/m² where it is small."]}, "run_times": {"this_property": ["r²SCAN single point with electric field gradients, 2 runs (10 atoms): 17 s (1,152 k-points) and 27 s (2,400 k-points) on 16 vCPUs (AMD EPYC).", "r²SCAN single point (10 atoms, 576 k-points): 44 s on 4 vCPUs (AMD EPYC).", "Together these used 15 vCPU-minutes."]}}